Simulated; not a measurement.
{"material": "amorphous Sb₂₄S₂₈Te₂₆Se₂₂", "nominal_atomic_percent": {"S": 28.0, "Sb": 24.0, "Se": 22.0, "Te": 26.0}, "how_its_cells_were_made": "A learned potential (a NEP) cooled 6 melts of about 100 atoms (starting temperature 1200 K) at 0.7 K/ps, under 0.3 GPa, and another, PET-MAD, annealed them. VASP, in r²SCAN+rVV10 without spin, then relaxed each glass's atoms and volume at 0 K. The melts were cooled under a load, which was chosen to bring six trial glasses near their measured densities. So fast a quench leaves more disorder than a real glass has, and the composition may really crystallise or unmix.", "cell": "Number 1 of 6. One cell's values scatter about the glass's.", "atoms_in_the_cell": {"S": 28, "Sb": 24, "Se": 22, "Te": 26}, "structure": {"method": "A learned potential's quench, last relaxed in r²SCAN+rVV10 by our DFT code.", "cubic_cell_side_angstrom": 14.547, "positions_angstrom": {"S": [[11.65, 9.13, 8.12], [9.88, 0.33, 2.12], [9.51, 3.76, 8.28], [7.74, 9.7, 9.95], [3.75, 12.4, 7.09], [10.37, 0.25, 12.88], [7.32, 12.43, 2.52], [6.03, 0.94, 0.56], [2.8, 12.81, 3.63], [11.8, 5.85, 0.06], [14.11, 3.9, 6.13], [5.48, 1.76, 5.18], [8.44, 7.06, 1.37], [11.91, 7.0, 5.12], [0.28, 4.43, 1.21], [6.28, 2.47, 9.13], [2.51, 7.04, 11.21], [0.31, 4.03, 10.87], [7.54, 12.62, 12.11], [9.62, 0.58, 9.7], [3.28, 6.61, 0.36], [8.86, 5.79, 4.68], [7.29, 6.24, 8.71], [2.64, 3.47, 13.6], [0.47, 12.05, 6.36], [13.02, 14.43, 1.02], [5.67, 8.91, 13.43], [8.95, 2.51, 4.6]], "Sb": [[4.13, 13.8, 9.61], [6.39, 7.72, 10.56], [1.14, 5.66, 13.81], [11.67, 4.64, 5.8], [10.43, 7.88, 0.06], [11.27, 2.46, 9.47], [14.02, 7.65, 6.15], [5.15, 12.32, 12.85], [8.74, 13.72, 14.46], [2.53, 3.05, 11.18], [7.81, 4.22, 10.06], [6.01, 12.76, 6.18], [8.03, 1.16, 7.93], [8.44, 10.24, 12.28], [0.57, 6.18, 9.66], [7.08, 3.9, 5.47], [2.04, 10.33, 5.46], [6.96, 6.06, 14.24], [1.97, 13.94, 5.82], [13.25, 6.11, 2.12], [9.41, 4.3, 2.83], [11.35, 7.42, 9.92], [12.91, 13.49, 13.28], [11.44, 2.35, 13.65]], "Se": [[0.44, 8.2, 0.67], [8.25, 3.73, 14.25], [13.56, 7.48, 11.33], [3.06, 2.25, 8.04], [6.99, 13.32, 8.52], [11.57, 8.94, 2.17], [3.64, 10.15, 1.7], [4.21, 11.4, 10.61], [8.33, 6.79, 12.14], [6.71, 10.23, 6.15], [12.13, 1.22, 6.34], [4.45, 0.16, 12.11], [14.55, 9.26, 4.22], [10.78, 3.85, 11.63], [12.49, 5.58, 8.55], [13.57, 1.38, 12.47], [3.59, 7.34, 4.32], [10.87, 10.89, 11.51], [10.19, 11.65, 0.04], [2.0, 8.79, 7.73], [12.01, 3.85, 3.23], [6.28, 4.87, 3.13]], "Te": [[8.02, 0.08, 3.53], [13.08, 9.79, 0.14], [13.99, 0.54, 4.26], [6.51, 2.25, 13.13], [3.37, 8.81, 13.93], [13.23, 13.1, 9.67], [3.43, 3.0, 5.57], [11.93, 13.28, 3.37], [4.55, 8.99, 7.88], [4.05, 1.35, 2.01], [0.87, 13.46, 2.19], [0.39, 10.18, 11.98], [10.69, 13.72, 5.89], [5.27, 8.68, 2.82], [9.16, 10.63, 5.6], [1.72, 1.25, 0.5], [5.04, 6.74, 6.33], [3.93, 4.13, 2.54], [1.21, 14.42, 10.47], [0.34, 10.95, 9.27], [0.66, 1.25, 8.0], [10.74, 11.19, 9.03], [1.28, 12.64, 13.05], [9.26, 10.96, 2.77], [4.01, 5.36, 10.37], [0.86, 5.5, 4.87]]}}, "density": {"method": "The volume that VASP's r²SCAN+rVV10 gave after the learned potential's quench.", "known_error": "It was about 4% under the measured density in 32 chalcogenide glasses and films.", "g_per_cm3": 4.79}, "thermal_conductivity": {"method": "Calculated by the harmonic theory of Allen and Feldman, in r²SCAN+rVV10 without spin, by our plane-wave PAW DFT code. That relaxed the cell's atoms again at its volume, to 0.003 eV/Å, and found its force constants by perturbation theory, at 300 eV and Γ. They were interpolated to 4×4×4 wavevectors, with the long-ranged forces of the Born charges. A mode's diffusivity sums its couplings to the others by the heat flux, and we gave that sum's delta function a Gaussian's standard deviation of 0.35 meV, which is four spacings of the lower half of the modes. The modes have Bose–Einstein statistics, and the structure is frozen at every temperature. Anharmonicity, the long free paths of sound waves, any electrons' heat and a film's interfaces are left out.", "known_error": "It usually reads low, and it failed its check on changes. For about 35 chalcogenide glasses and films at room temperature, it gave a median of about 0.75 of the measured value, and 0.6 to 1.15 for eight in ten. Most bulk selenides read about 0.7, as did Ge₂Sb₂Te₅, the best-measured film, while one laboratory's films and two Te-rich glasses mostly read high. It followed the changes among bulk Ge–Ga–Se glasses, but among like tellurides it did worse than assuming none. Other temperatures are unchecked, and many such glasses soften or crystallise below 600 K.", "cautions": ["Some of these results are doubtful; see the notes after them."], "at_300_k_w_per_m_k": 0.167, "along_x_y_and_z_at_300_k_w_per_m_k": [0.161, 0.159, 0.181], "by_temperature_w_per_m_k": {"100 K": 0.15, "150 K": 0.16, "200 K": 0.164, "250 K": 0.166, "300 K": 0.167, "400 K": 0.168, "500 K": 0.169, "600 K": 0.169}, "notes_on_the_results": {"cautions": ["In this cell, some interpolated modes away from Γ are imaginary, and are left out."]}}, "run_times": ["r²SCAN+rVV10 relaxation, perturbation theory with a field and Allen–Feldman sums in our DFT code (100 atoms): 995 s on 16 vCPUs (AMD EPYC)."]}